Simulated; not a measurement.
{"material": "amorphous Si₁O₁.₄₅N₀.₃₆ on 4H-SiC", "family": "amorphous insulators on GaN and silicon carbide", "design": {"channel": "4H-SiC", "host": "Si", "guest": null, "share": 0.3, "nitrogen": 0.2}, "what": "one cell of amorphous Si₁O₁.₄₅N₀.₃₆", "formula": "N16O62Si43", "method": "Quenched from the melt with the learned potential PET-MAD, which also gave the vibrations, and relaxed with its cell in r²SCAN (our DFT code). The gap with vibrations is from one snapshot, so its difference from the gap at rest is noisy. A gap is at Γ. It passes over one filled level for every 20 anions, and up to as many empty ones that are spread over fewer than ten atoms. The optical permittivity is from r²SCAN in VASP.", "check_against_measurements": {"summary": "Barriers for holes were compared with 18 photoemission values from three groups, mostly of simple oxides on GaN. A change of insulator within one group's values was 0.63 eV off, against 1.03 eV for predicting no change, but among the metal oxides alone it was hardly better than predicting no change. Barriers for electrons failed the same check (1.6 eV off, no better than no change), and oxynitrides, the interface's own dipole and the other properties are unchecked.", "properties": {"barrier for holes": {"bar": "missed, with an error in a change of 0.63 eV, where 0.5 was allowed and predicting no change gives 1.03", "least_change_taken_as_resolved": "0.65 eV"}}, "failed": {"barrier for electrons": "an error in a change of 1.63 eV, against a bar of 0.50 and 1.60 for predicting no change"}}, "known_limit": "Against 12 measured cases on GaN and SiC, ten of this method's conduction edges were within about 0.8 eV, as often high as low. MgO's was about 3 eV too low, and that of an oxide of Al and Ti 1.5 eV too high. So a change in the barrier for electrons between insulators was no better than predicting none.", "caveats": ["By our own rule, a cell is partly crystallised if its cations' strongest Bragg peak is over half a perfect crystal's. Glassy ones have 0.15 to 0.4 of it, and some lie between.", "The hybrid's gaps of these glasses can miss those of real films by about 2 eV either way. Silica's is 9.9 eV against a measured 8.9 (Afanas'ev and Stesmans, 2000), and MgO's barriers on GaN are 2.3 eV for holes and 0.1 for electrons, against a measured 1.2 and 2.8 (Supardan and colleagues, 2019)."], "quench_ps": 13.8, "partly_crystallised": false, "density_g_cm3": 2.277, "optical_permittivity_zz": 2.373, "gap_ev": {"r2scan": 4.92, "hse06": 5.891, "dielectric_dependent_pbe0": 8.29, "dielectric_dependent_pbe0_with_vibrations": 7.564}, "cations": {"Si": {"anions_around": 4.0, "median_bond_angstrom": 1.638}}, "largest_force_left_ev_angstrom": 0.058, "structure_from_learned_potential": {"lattice_angstrom": [[12.105, 0.0, 0.0], [0.0, 12.105, 0.0], [0.0, 0.0, 12.105]], "sites_fractional": [["O", 0.2822, 0.9722, 0.9417], ["O", 0.028, 0.4952, 0.1941], ["O", 0.2024, 0.5494, 0.0808], ["O", 0.7119, 0.3126, 0.9877], ["Si", 0.5128, 0.5023, 0.7389], ["O", 0.3794, 0.9638, 0.7466], ["Si", 0.3979, 0.6945, 0.8853], ["O", 0.6741, 0.7125, 0.506], ["Si", 0.4616, 0.3671, 0.9153], ["N", 0.3088, 0.7447, 0.2176], ["O", 0.9594, 0.6463, 0.5025], ["O", 0.1704, 0.8154, 0.0482], ["Si", 0.7198, 0.626, 0.5992], ["N", 0.0773, 0.1331, 0.6548], ["Si", 0.8704, 0.791, 0.0894], ["O", 0.4737, 0.0037, 0.5552], ["Si", 0.7081, 0.4099, 0.8954], ["Si", 0.2843, 0.6673, 0.3397], ["Si", 0.4282, 0.9086, 0.6339], ["Si", 0.14, 0.0734, 0.544], ["Si", 0.436, 0.1899, 0.0763], ["O", 0.0904, 0.1618, 0.4402], ["Si", 0.9453, 0.0736, 0.6487], ["Si", 0.9493, 0.1114, 0.4067], ["O", 0.3115, 0.7835, 0.8406], ["Si", 0.0395, 0.9879, 0.1852], ["Si", 0.6342, 0.8386, 0.185], ["O", 0.1245, 0.9021, 0.2482], ["Si", 0.1749, 0.2312, 0.3514], ["O", 0.9205, 0.5619, 0.8627], ["O", 0.6337, 0.9721, 0.1656], ["Si", 0.6146, 0.0143, 0.0367], ["O", 0.7364, 0.7172, 0.9068], ["N", 0.9603, 0.8917, 0.1045], ["O", 0.2276, 0.3108, 0.6695], ["O", 0.4107, 0.1061, 0.3789], ["Si", 0.9511, 0.6563, 0.6377], ["Si", 0.2631, 0.2523, 0.9148], ["N", 0.1124, 0.0242, 0.0646], ["O", 0.808, 0.646, 0.3464], ["O", 0.0898, 0.6983, 0.2018], ["O", 0.2147, 0.7451, 0.4234], ["Si", 0.6362, 0.7802, 0.9836], ["Si", 0.041, 0.8693, 0.7597], ["N", 0.5368, 0.7745, 0.1029], ["O", 0.455, 0.5845, 0.1868], ["O", 0.2125, 0.1245, 0.2805], ["N", 0.3733, 0.2936, 0.8325], ["O", 0.0886, 0.3232, 0.3137], ["O", 0.1359, 0.9399, 0.5138], ["O", 0.4988, 0.0772, 0.0463], ["Si", 0.369, 0.3041, 0.6838], ["Si", 0.5348, 0.7032, 0.7393], ["O", 0.171, 0.1907, 0.8418], ["O", 0.6234, 0.9107, 0.953], ["O", 0.8587, 0.2061, 0.3669], ["N", 0.0091, 0.3287, 0.77], ["O", 0.9788, 0.5286, 0.6724], ["N", 0.3047, 0.173, 0.0253], ["O", 0.8212, 0.6822, 0.6681], ["Si", 0.3215, 0.0431, 0.2985], ["Si", 0.4816, 0.5463, 0.3122], ["O", 0.2103, 0.5596, 0.3043], ["N", 0.8114, 0.3807, 0.7991], ["Si", 0.419, 0.7021, 0.1316], ["O", 0.9071, 0.6774, 0.0327], ["Si", 0.276, 0.4421, 0.0504], ["O", 0.289, 0.2987, 0.3675], ["O", 0.4335, 0.4256, 0.6661], ["N", 0.4283, 0.6133, 0.7762], ["O", 0.3262, 0.0039, 0.1659], ["O", 0.3014, 0.9312, 0.3688], ["O", 0.5358, 0.7422, 0.879], ["O", 0.8826, 0.2018, 0.9264], ["O", 0.7992, 0.1647, 0.1354], ["O", 0.5199, 0.8141, 0.6691], ["Si", 0.1802, 0.7966, 0.1812], ["Si", 0.8881, 0.2576, 0.8026], ["Si", 0.9354, 0.4553, 0.7764], ["Si", 0.2834, 0.9128, 0.8229], ["O", 0.433, 0.2237, 0.2068], ["N", 0.9711, 0.0812, 0.2636], ["O", 0.1671, 0.9153, 0.7561], ["Si", 0.987, 0.4002, 0.2755], ["Si", 0.8726, 0.5667, 0.4359], ["N", 0.7376, 0.7916, 0.1042], ["Si", 0.8826, 0.1935, 0.2332], ["O", 0.5005, 0.2894, 0.0164], ["O", 0.3881, 0.4639, 0.9789], ["Si", 0.3747, 0.3296, 0.2671], ["O", 0.7419, 0.5189, 0.9682], ["O", 0.8631, 0.1595, 0.7146], ["O", 0.9265, 0.4592, 0.379], ["Si", 0.0699, 0.8971, 0.009], ["Si", 0.1231, 0.2478, 0.7278], ["O", 0.3696, 0.6739, 0.0107], ["Si", 0.6816, 0.686, 0.3751], ["O", 0.4639, 0.4147, 0.3183], ["N", 0.5719, 0.4255, 0.8463], ["O", 0.2688, 0.0958, 0.5333], ["O", 0.0259, 0.7515, 0.6951], ["O", 0.3283, 0.8446, 0.5712], ["O", 0.778, 0.527, 0.5264], ["O", 0.6983, 0.0962, 0.9742], ["Si", 0.1341, 0.5728, 0.1934], ["O", 0.2041, 0.3603, 0.9731], ["O", 0.6436, 0.7978, 0.3117], ["O", 0.6055, 0.5808, 0.3441], ["Si", 0.4042, 0.117, 0.5187], ["N", 0.9251, 0.0428, 0.5171], ["Si", 0.7755, 0.1976, 0.0071], ["Si", 0.8256, 0.6187, 0.9393], ["O", 0.021, 0.8563, 0.8931], ["O", 0.3031, 0.3857, 0.1688], ["O", 0.3983, 0.6188, 0.3904], ["Si", 0.2552, 0.044, 0.0531], ["O", 0.9516, 0.9581, 0.7198], ["N", 0.613, 0.5972, 0.6865], ["N", 0.4329, 0.2208, 0.5985], ["O", 0.9156, 0.3188, 0.1984], ["Si", 0.2432, 0.8684, 0.471]]}, "structure_after_r2scan": {"lattice_angstrom": [[11.959, 0.22, 0.014], [0.22, 12.256, -0.225], [0.014, -0.225, 12.068]], "sites_fractional": [["O", 0.2762, 0.9718, 0.9389], ["O", 0.0248, 0.4987, 0.1891], ["O", 0.1992, 0.551, 0.079], ["O", 0.705, 0.3044, 0.9822], ["Si", 0.5122, 0.4985, 0.7422], ["O", 0.3769, 0.9611, 0.745], ["Si", 0.3935, 0.6956, 0.886], ["O", 0.6687, 0.7089, 0.511], ["Si", 0.4622, 0.365, 0.9167], ["N", 0.3033, 0.7428, 0.2158], ["O", 0.9602, 0.6411, 0.5082], ["O", 0.1661, 0.815, 0.0445], ["Si", 0.7168, 0.6214, 0.6003], ["N", 0.0797, 0.1328, 0.6535], ["Si", 0.8723, 0.7933, 0.0935], ["O", 0.4781, 0.9957, 0.5555], ["Si", 0.7082, 0.4078, 0.9018], ["Si", 0.2791, 0.6705, 0.3368], ["Si", 0.4287, 0.9049, 0.6309], ["Si", 0.1444, 0.0817, 0.5382], ["Si", 0.4378, 0.1904, 0.077], ["O", 0.092, 0.1752, 0.4413], ["Si", 0.9465, 0.0762, 0.6446], ["Si", 0.948, 0.1281, 0.4065], ["O", 0.3081, 0.7846, 0.8391], ["Si", 0.0364, 0.9923, 0.1861], ["Si", 0.6315, 0.8376, 0.1905], ["O", 0.1208, 0.9051, 0.2482], ["Si", 0.1793, 0.2355, 0.3509], ["O", 0.9211, 0.5549, 0.8687], ["O", 0.6311, 0.9694, 0.1708], ["Si", 0.6226, 0.0101, 0.0409], ["O", 0.7291, 0.7014, 0.9135], ["N", 0.9562, 0.8978, 0.1034], ["O", 0.2311, 0.3038, 0.671], ["O", 0.421, 0.0978, 0.3767], ["Si", 0.9488, 0.6506, 0.6435], ["Si", 0.2668, 0.2481, 0.9155], ["N", 0.1106, 0.0256, 0.0677], ["O", 0.8087, 0.647, 0.3498], ["O", 0.0819, 0.7041, 0.1972], ["O", 0.2081, 0.7536, 0.4191], ["Si", 0.6323, 0.7755, 0.9875], ["Si", 0.0379, 0.8699, 0.7546], ["N", 0.5348, 0.7728, 0.1056], ["O", 0.4569, 0.5845, 0.1833], ["O", 0.218, 0.1247, 0.2834], ["N", 0.3778, 0.2873, 0.8337], ["O", 0.0951, 0.3249, 0.3027], ["O", 0.1359, 0.9516, 0.503], ["O", 0.5078, 0.0805, 0.0445], ["Si", 0.3741, 0.2971, 0.6852], ["Si", 0.5296, 0.698, 0.7392], ["O", 0.1762, 0.1868, 0.8406], ["O", 0.6274, 0.904, 0.9574], ["O", 0.8602, 0.2265, 0.3671], ["N", 0.0115, 0.3262, 0.7735], ["O", 0.9778, 0.5237, 0.6765], ["N", 0.3059, 0.17, 0.0258], ["O", 0.8163, 0.6769, 0.6733], ["Si", 0.328, 0.0402, 0.2964], ["Si", 0.4823, 0.5485, 0.3087], ["O", 0.203, 0.5666, 0.3022], ["N", 0.8119, 0.3797, 0.8034], ["Si", 0.4176, 0.7008, 0.1314], ["O", 0.9106, 0.679, 0.0335], ["Si", 0.2745, 0.4417, 0.0508], ["O", 0.2931, 0.3017, 0.3689], ["O", 0.4335, 0.4185, 0.673], ["N", 0.4251, 0.6112, 0.7771], ["O", 0.331, 0.0032, 0.1618], ["O", 0.3069, 0.9302, 0.3626], ["O", 0.5297, 0.7437, 0.8794], ["O", 0.8869, 0.203, 0.9305], ["O", 0.7928, 0.1761, 0.1401], ["O", 0.5156, 0.8054, 0.6683], ["Si", 0.1744, 0.7973, 0.1775], ["Si", 0.8911, 0.2576, 0.8076], ["Si", 0.9354, 0.4509, 0.7782], ["Si", 0.2801, 0.9118, 0.8188], ["O", 0.4355, 0.2247, 0.2089], ["N", 0.9703, 0.0918, 0.2643], ["O", 0.1649, 0.9114, 0.7484], ["Si", 0.9912, 0.4032, 0.2678], ["Si", 0.874, 0.5664, 0.4362], ["N", 0.7385, 0.7892, 0.1102], ["Si", 0.8822, 0.2051, 0.2332], ["O", 0.496, 0.2908, 0.0202], ["O", 0.385, 0.464, 0.978], ["Si", 0.3762, 0.3339, 0.2676], ["O", 0.7483, 0.5101, 0.9832], ["O", 0.8647, 0.1599, 0.7192], ["O", 0.9321, 0.4604, 0.3759], ["Si", 0.0674, 0.902, 0.007], ["Si", 0.127, 0.2443, 0.7288], ["O", 0.3665, 0.674, 0.0102], ["Si", 0.6792, 0.6867, 0.378], ["O", 0.4656, 0.4191, 0.3165], ["N", 0.5719, 0.4259, 0.8514], ["O", 0.2746, 0.0983, 0.5277], ["O", 0.0214, 0.7471, 0.7003], ["O", 0.3281, 0.8475, 0.5639], ["O", 0.7792, 0.5249, 0.523], ["O", 0.7128, 0.0833, 0.9802], ["Si", 0.1273, 0.5782, 0.1905], ["O", 0.2045, 0.3572, 0.9748], ["O", 0.6382, 0.7973, 0.3168], ["O", 0.6062, 0.5824, 0.3422], ["Si", 0.4128, 0.1112, 0.517], ["N", 0.9218, 0.0575, 0.5111], ["Si", 0.7761, 0.1941, 0.0078], ["Si", 0.8256, 0.6104, 0.9497], ["O", 0.0167, 0.8691, 0.8889], ["O", 0.3036, 0.3894, 0.1696], ["O", 0.3947, 0.6221, 0.3876], ["Si", 0.2546, 0.0453, 0.0532], ["O", 0.9522, 0.9578, 0.7045], ["N", 0.6107, 0.5896, 0.6866], ["N", 0.4422, 0.2152, 0.597], ["O", 0.919, 0.3226, 0.191], ["Si", 0.2437, 0.8743, 0.4632]]}, "run_times": ["r²SCAN and HSE06 on the channel's crystal in our DFT code (8 atoms): 8 s on 16 vCPUs (Intel Xeon).", "melt, quench and vibrations of the glass with PET-MAD, 6 runs (121 atoms): 1,526 to 1,768 s each on 4 vCPUs (Intel Xeon).", "r²SCAN relaxation of the glass in our DFT code, 6 runs (121 atoms): 119 to 493 s each on 16 vCPUs (AMD EPYC, Intel Xeon).", "levels of the glass in our DFT code, once with HSE06 and twice with dielectric-dependent PBE0, 6 runs (121 atoms): 172 to 542 s each on 16 vCPUs (AMD EPYC, Intel Xeon).", "melt and quench of the insulator on the channel with PET-MAD, 10 runs (289 atoms): 867 to 2,066 s each on 16 vCPUs (AMD EPYC, Intel Xeon).", "r²SCAN relaxation of the stack in our DFT code, 10 runs (385 atoms): 132 to 628 s each on 16 vCPUs (AMD EPYC, Intel Xeon)."]}